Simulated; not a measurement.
{"property": "capture of carriers at a defect's level", "host": "α-Al₂O₃", "formula": "Al2O3", "space_group": "R-3c", "defect": "Ca on a site of Al next to an interstitial Cu", "symbol": "Ca_Al–Cu_i", "level": "(-1/-2)", "method": "Every value is calculated by DFT, and not measured, in our plane-wave PAW DFT code. Each is under its method's name: the screened hybrid HSE06; DD-r²SCAN, which is r²SCAN with a share of 1/ε∞ = 0.322 of unscreened exact exchange; the middle-range hybrid HISS; or plain r²SCAN, whose gap is too narrow. The cell has 190 sites, on r²SCAN's lattice, with one mean-value k-point and smooth cutoffs centred on 510 eV (HSE06 and HISS) and 540 eV (DD-r²SCAN and r²SCAN). Each charge's start came from a search of many sites, shapes and spins in r²SCAN and HSE06, on an earlier build. HSE06 relaxed those starts. To find two states that a downhill path joins, one charge's structure is then given the other charge and relaxed. Each method relaxed both states at those spins, and followed each along the line through the minima, with closed shells kept unpolarised. Lower electronic states were searched for at both minima's structures, and not at the other points. The points take a looser SCF tolerance than the default, which moved a test's energy by under 0.2 meV. Where the carrier leaves its orbital on the defect, the difference of the two curves is extended as a straight line. Levels have Kumagai and Oba's correction (Phys. Rev. B 89, 195205), and count from that method's own band edges. The ions beyond the cell are added, as a second vibration that a point charge displaces, to the relaxation energies, Huang–Rhys factors, light, barriers and cross-sections. Cross-sections follow Alkauskas, Yan and Van de Walle (Phys. Rev. B 90, 075202), on each method's anharmonic curves. All take HSE06's electron–phonon coupling with the bands within 26 meV of the edge, uncorrected for the cell's charge, and a point charge's Sommerfeld factor at HSE06's harmonic mean mass. That analysis is by our own code. There is no spin–orbit coupling, dispersion term, vibrational entropy or narrowing of the gap by vibrations.", "lab_check": {"result": "This kind missed most of the marks that were set before it was compared with measurements. Only its levels passed. The figures are HSE06's, mostly for Si, Ge and GaN, and no gate oxide or silicon nitride was checked.", "levels": "Passed in HSE06 and DD-r²SCAN, and missed in the other two. 55 of 57 were found, and missed by 0.13 eV on average (10% of the gap), and by up to 0.67. DD-r²SCAN's missed by 0.13, HISS's by 0.18 and r²SCAN's by 0.28. Differences within a host missed by 0.14 eV, which is 90% of their mean size, though those over 0.2 eV had the right sign in 93% of pairs. The only three in oxides (Ga₂O₃ and ZnO) were all about 0.4 eV too shallow (34 to 71% of their depth). HSE06's gaps of GaN and AlN are 8% too narrow, and the other hybrids' 5 to 16% too wide. Oxides' gaps may be further off.", "relaxation_energies": "Missed. 20 were too large by 0.17 eV on average (53% of the measured mean), as an offset and not a factor, and the other hybrids' were larger still. In GaN about 0.07 eV of that comes from how the measured ones are defined. Changes within a host were good to 28%, and those over 0.1 eV had the right sign in 96% of pairs. Ten phonon energies were 37% too low, largely as they leave out the ions beyond the cell.", "light": "Missed. All 16 energies were too low, by 0.45 eV on average (17%; DD-r²SCAN's missed by 12% and HISS's by 11%) and by up to 1.3 in ZnO, though changes over 0.2 eV within a host all had the right sign. Ten widths in GaN were within 11% on average, but their order was unreliable.", "cross_sections": "Missed badly. 30 of 44 got a value. The 16 that release under three times their relaxation energy were off by a median factor of 10, and by up to 10⁵. The other 14 were off by a median factor of about 6,000, and by up to 10¹⁰ or more, nearly all too low, as were all 7 at attractive centres.", "barriers": "Missed. The cross-sections' own had a value for only 11, which missed by 0.02 eV on average, or as much as their size. Of the 16 classical barriers on the curves, 8 were under 0.1 eV, and the rest were 0.12 to 2.3 eV. So a high barrier or a small cross-section here doesn't show that the real capture is slow."}, "known_error": "A random sample, of 69 levels of 25 defects, was repeated in HSE06 in a cell about twice as large, at one k-point. In gaps over 2 eV the levels moved by 0.3% of the gap on average, the relaxation energies by 1.5% of their mean and the barriers by 5% of theirs. In narrower gaps those were 1.3%, 7% and 27%, the last mostly in a few cases. Cross-sections typically moved under twofold, but at worst by over 10⁵ (in Ge). By the later, fuller set of those repeats, about one in nine distances between the minima, and one in seven Huang–Rhys factors, moved by 10% or more. Searching 26 crossings in all coordinates changed their barriers by about 20% of their mean, and lowered 5 by over 0.1 eV. In a small cell, VASP's HSE06 repeated 172 sums of the two relaxation energies to 0.3% of their mean in the wider gaps, and to 0.5% in the narrower. In one more it ended in another electronic state, and was 55% higher. A barrier that rests on an extended curve is rough. Searching 61 defects again, with three times the random moves, found a lower state at 7 of their 183 stable charges (4%).", "definitions": "Q is the mass-weighted distance along the straight line from the higher charge's minimum (x = 0) to the lower's (x = 1). A charge's relaxation energy is its energy at the other's structure above its own minimum. Its phonon energy is from the cell's curvature along Q about that minimum, and its Huang–Rhys factor counts the phonons in its relaxation. A barrier on the curves is the least classical energy at which the two states meet, with the carrier at its band's edge. Tunnelling or a crossing off the line can make a real activation energy far lower, and a repulsive centre's field adds to it. Marcus's is (released − λ)²/4λ, for the mean relaxation energy λ, where the two are within twofold. A capture is inverted if it releases more than the final charge's relaxation energy. Light's energies are vertical ones, between the level and that band's edge. They're given where they lie in the gap and both charges keep the carrier on the defect, and don't show that it glows. A width is at half height, for a Gaussian. It takes one vibration along the line for all those in the cell, and so is narrower than they would give wherever soft and stiff ones both take part. A cross-section is for direct capture by many phonons alone, into one final structure, and is the coefficient over √(3kT/m), with the density-of-states mass. It leaves out capture through excited or hydrogen-like states, other vibrations, Auger capture and light, so a real one can be far larger. The carrier is taken to be in its band, though many oxides trap holes by themselves. A host's atom between the sites, with an empty site beside it, has sometimes just swung aside by about 1 Å, with its bonds whole. A small v is a vacancy.", "notes_with_values_in_HSE06_unless_they_name_another_method": ["Some of these results are doubtful; see the notes after them."], "band_gap_eV": {"HSE06": 8.11, "DD-r²SCAN": 10.15, "HISS": 9.45, "r²SCAN": 7.15}, "level_above_valence_band_eV": {"HSE06": 6.92, "DD-r²SCAN": 8.16, "HISS": 7.69, "r²SCAN": 6.12}, "distance_between_the_minima_u½Å": {"HSE06": 2.73, "DD-r²SCAN": 3.02, "HISS": 3.0, "r²SCAN": 2.53}, "longest_move_of_an_atom_Å": {"HSE06": 0.29, "DD-r²SCAN": 0.32, "HISS": 0.32, "r²SCAN": 0.28}, "part_of_each_relaxation_energy_from_ions_beyond_the_cell_eV": 0.39, "states": [{"charge": -1, "net_spin_μB": 1, "structure_in_HSE06": "One Cu lies between the sites, with 6 O at 2.05 to 2.51 Å and 4 Al at 2.22 to 2.40 Å. One Ca lies 0.32 Å from a 6-fold site of Al, with 7 O at 2.09 to 2.38 Å. Those two atoms are 4.31 Å apart. Of the host's other atoms, these have drawn apart: Al–O from 1.97 to 2.75 Å.", "relaxation_energy_eV": {"HSE06": 1.77, "DD-r²SCAN": 1.92, "HISS": 1.93, "r²SCAN": 1.68}, "phonon_energy_meV": {"HSE06": 40, "DD-r²SCAN": 39, "HISS": 39, "r²SCAN": 41}, "Huang_Rhys_factor": {"HSE06": 38.0, "DD-r²SCAN": 43.0, "HISS": 43.0, "r²SCAN": 35.0}}, {"charge": -2, "net_spin_μB": 0, "structure_in_HSE06": "One O lies between the sites, with 3 Al at 1.81 to 1.88 Å, 1 Ca at 2.18 Å, 2 O at 2.31 to 2.35 Å and 1 Cu at 2.34 Å. One Cu lies between the sites, with 6 O at 2.09 to 2.51 Å and 4 Al at 2.25 to 2.34 Å. One Ca lies on a 6-fold site of Al, with 7 O at 2.10 to 2.30 Å. A 4-fold site of O is empty, 1.03 Å from the O, 1.51 Å from the Cu and 3.20 Å from the Ca. Of the host's other atoms, these have drawn apart: O–Al from 1.97 to 2.63 Å.", "relaxation_energy_eV": {"HSE06": 1.55, "DD-r²SCAN": 1.81, "HISS": 1.86, "r²SCAN": 1.43}, "phonon_energy_meV": {"HSE06": 40, "DD-r²SCAN": 39, "HISS": 40, "r²SCAN": 41}, "Huang_Rhys_factor": {"HSE06": 32.0, "DD-r²SCAN": 40.0, "HISS": 40.0, "r²SCAN": 29.0}}], "electron_capture": {"reaction": "Ca_Al–Cu_i(-1) + e⁻ → Ca_Al–Cu_i(-2)", "centre": "repulsive", "energy_released_eV": {"HSE06": 1.2, "DD-r²SCAN": 1.99, "HISS": 1.76, "r²SCAN": 1.03}, "barrier_on_the_curves_eV": {"HSE06": 0.03, "DD-r²SCAN": 0.01, "HISS": 0.0, "r²SCAN": 0.04}, "Marcus's_barrier_eV": {"HSE06": 0.03, "DD-r²SCAN": 0.0, "HISS": 0.0, "r²SCAN": 0.05}, "emitted_light_eV": {"DD-r²SCAN": 0.18}, "absorbed_light_that_frees_the_carrier_eV": {"HSE06": 2.96, "DD-r²SCAN": 3.91, "HISS": 3.69, "r²SCAN": 2.71}, "direct_multiphonon_cross_section_at_300_K_cm²": {"HSE06": 1.1e-15, "DD-r²SCAN": 2.6e-15, "HISS": 2.6e-15, "r²SCAN": 6.9e-16}, "its_range_among_the_hybrids_in_decades": 0.4, "in_HSE06": {"coupling_eV_per_u½Å": 0.17, "coupling_taken_at": "Ca_Al–Cu_i(-2)", "Sommerfeld_factor_at_300_K": 0.011, "coefficient_at_300_K_cm³_per_s": 2.1e-08, "cross_section_cm²": {"150 K": 2.9e-16, "450 K": 1.9e-15}, "its_activation_energy_near_300_K_eV": 0.04}}, "hole_capture": {"reaction": "Ca_Al–Cu_i(-2) + h⁺ → Ca_Al–Cu_i(-1)", "centre": "attractive", "energy_released_eV": {"HSE06": 6.92, "DD-r²SCAN": 8.16, "HISS": 7.69, "r²SCAN": 6.12}, "barrier_on_the_curves_eV": {"HSE06": "over 2.5", "DD-r²SCAN": "over 2.5", "HISS": "over 2.5", "r²SCAN": "over 2.5"}, "Marcus's_barrier_eV": {"HSE06": "over 2.5", "DD-r²SCAN": "over 2.5", "HISS": "over 2.5", "r²SCAN": "over 2.5"}, "emitted_light_eV": {"HSE06": 5.15, "DD-r²SCAN": 6.24, "HISS": 5.76, "r²SCAN": 4.44}, "its_width_at_0_K_eV": {"HSE06": 0.72, "DD-r²SCAN": 0.73, "HISS": 0.73, "r²SCAN": 0.72}, "absorbed_light_that_frees_the_carrier_eV": {"DD-r²SCAN": 9.97}, "doubts_on_the_cross_section": "In HSE06 the capture releases over three times its relaxation energy, where one vibration gives far too little, and other routes usually take over. An attractive centre often captures much faster through its hydrogen-like states.", "direct_multiphonon_cross_section_at_300_K_cm²": {"HSE06": "under 1e-24", "DD-r²SCAN": "under 1e-24", "HISS": "under 1e-24", "r²SCAN": "under 1e-24"}, "in_HSE06": {"coupling_eV_per_u½Å": 0.013, "coupling_taken_at": "Ca_Al–Cu_i(-1)", "Sommerfeld_factor_at_300_K": 31.0}}, "agreement_between_methods": {"the_level_lies": {"in the gap's upper half": "HSE06, DD-r²SCAN, HISS and r²SCAN"}, "the_lower_barrier_on_the_curves_is": {"the electron's": "HSE06, DD-r²SCAN, HISS and r²SCAN"}, "the_electron's_capture_is": {"not inverted": "HSE06, HISS and r²SCAN", "inverted": "DD-r²SCAN"}, "the_hole's_capture_is": {"inverted": "HSE06, DD-r²SCAN, HISS and r²SCAN"}, "range_of_λ_among_the_hybrids_as_percent_of_its_mean": 13}, "atoms_in_HSE06": {"orbital_that_takes_the_carrier": "By Löwdin's projections at x = 0.5 and one k-point, which can make like atoms differ, it has 19% on Al4 (mostly p), 16% on Cu1 (mostly s), 14% on O2 (mostly p), 13% on Al3 (mostly p), 6% on O1 (mostly p) and 6% on O3 (mostly p), and 3% on the half of the atoms that is furthest from the defect.", "bonds_and_near_distances_that_change_most_Å_from_-1_to_-2": ["O1–Al3 2.283 → 2.633", "Al3–O11 2.073 → 2.387", "O12–Al3 2.020 → 2.311", "O2–Cu1 2.062 → 2.343", "O2–Ca1 2.376 → 2.181", "Al3–Cu1 2.387 → 2.255"], "columns": "atom | place at x = 0, in Å from the defect's middle | move to x = 1, in Å | moments at x = 0 and 1, in μB | Bader charges likewise", "nearest_atoms": ["Cu1 | 0.13 1.12 1.83 | -0.06 -0.06 0.06 | 0.19 0.00 | 0.03 -0.59", "Ca1 | -0.13 -1.12 -1.83 | 0.01 -0.01 -0.08 | 0.01 0.00 | 1.53 1.52", "O1 | -1.01 0.10 3.18 | -0.10 0.07 0.17 | 0.06 0.00 | -1.67 -1.67", "O2 | 0.51 -0.07 0.20 | -0.01 -0.06 -0.28 | 0.16 0.00 | -1.64 -1.69", "O3 | 1.58 1.73 3.18 | -0.02 0.03 0.01 | 0.08 0.00 | -1.70 -1.71", "O4 | 1.88 -1.36 -1.34 | 0.04 -0.03 -0.06 | 0.00 0.00 | -1.68 -1.68", "O5 | -1.25 -2.80 -1.25 | 0.01 0.01 0.00 | 0.00 0.00 | -1.68 -1.68", "O6 | -1.19 0.65 -1.47 | -0.03 0.01 -0.03 | 0.00 0.00 | -1.68 -1.68", "O7 | 0.57 3.06 0.84 | 0.00 0.01 0.01 | 0.01 0.00 | -1.69 -1.70", "Al1 | -0.25 1.65 -0.29 | 0.03 -0.05 0.01 | 0.01 0.00 | 2.57 2.56", "O8 | -1.84 1.50 0.86 | -0.01 0.00 0.00 | 0.00 0.00 | -1.69 -1.69", "Al2 | -0.18 1.61 4.06 | -0.01 0.00 0.03 | 0.01 0.00 | 2.57 2.57", "O9 | 0.58 0.17 -3.60 | 0.00 0.02 -0.02 | 0.00 0.00 | -1.70 -1.69", "O10 | 0.64 -2.49 -3.56 | 0.01 -0.01 -0.03 | 0.00 0.00 | -1.69 -1.69", "Al3 | -0.12 -1.24 1.57 | 0.07 0.12 -0.24 | 0.07 0.00 | 2.55 2.43", "Al4 | 2.28 0.14 2.30 | -0.11 -0.04 0.02 | 0.16 0.00 | 2.46 2.46", "O11 | 1.30 -1.24 3.08 | 0.08 -0.01 0.15 | 0.07 0.00 | -1.76 -1.74", "O12 | -0.89 -2.43 3.00 | 0.00 0.01 0.03 | 0.00 0.00 | -1.73 -1.72"]}, "curves_in_HSE06": {"columns": "x | Q in u½Å | the cell's energy in eV above its own minimum, of Ca_Al–Cu_i(-1) | of Ca_Al–Cu_i(-2). Brackets mark a point that the curve leaves out, as one charge's electrons are changing their state there or before it, and a dash one that wasn't obtained.", "points": ["-1.29 | -3.51 | 2.669 | –", "-0.97 | -2.66 | 1.424 | (3.251)", "-0.65 | -1.78 | 0.612 | (2.418)", "-0.32 | -0.87 | 0.143 | (1.762)", "0.00 | 0.00 | 0.000 | 1.159", "0.25 | 0.68 | 0.087 | 0.709", "0.50 | 1.37 | 0.345 | 0.335", "0.75 | 2.05 | 0.773 | 0.087", "1.00 | 2.73 | 1.370 | 0.000", "1.32 | 3.60 | 2.374 | 0.153", "1.63 | 4.45 | 3.612 | 0.609", "1.95 | 5.32 | 5.142 | 1.407", "2.28 | 6.22 | 7.020 | 2.608"]}, "host_crystal": {"primitive_cell_Å": ["-4.7596 0.0000 0.0000", "2.3798 -4.1219 0.0000", "-2.3798 1.3740 4.3321"], "supercell_matrix": [[-2, -3, -1], [0, 2, -1], [3, 0, -1]], "nearest_image_Å": 12.7, "means_over_directions_in_r²SCAN": {"optical_permittivity": 3.1, "static_permittivity": 10.1, "mean_longitudinal_optical_phonon_meV": 108}, "masses_of_one_band_and_valley_in_HSE06": {"electron": {"density_of_states": 0.38, "harmonic_mean": 0.38}, "hole": {"density_of_states": 2.1, "harmonic_mean": 0.9}}}, "notes_on_the_results": {"notes_with_values_in_HSE06_unless_they_name_another_method": ["This Ca_Al–Cu_i(-1) lies 0.03 eV above the lowest that was found at that charge. The level between the two charges' lowest states is at 6.94 eV from the valence band's edge.", "In Ca_Al–Cu_i(-1) the parts have moved apart.", "In Ca_Al–Cu_i(-2) the parts have moved apart."]}, "run_times": ["HSE06 relaxation and search for lower electronic states in our DFT code, 3 runs (191 atoms): 20 to 27 s each on one H100.", "HSE06 in our DFT code: both charges' relaxations, the points of both curves, and the searches for lower electronic states (191 atoms): 145 s on one H100.", "HSE06 relaxation of the perfect supercell, and band edges in the primitive cell, in our DFT code (190 atoms): 22 s on one H200.", "HSE06 electron–phonon couplings with the band edges in our DFT code (191 atoms): 114 s on one H100.", "DD-r²SCAN in our DFT code: both charges' relaxations, the points of both curves, and the searches for lower electronic states (191 atoms): 199 s on one H100.", "DD-r²SCAN relaxation of the perfect supercell, and band edges in the primitive cell, in our DFT code (190 atoms): 14 s on one H200.", "HISS in our DFT code: both charges' relaxations, the points of both curves, and the searches for lower electronic states (191 atoms): 225 s on one H100.", "HISS relaxation of the perfect supercell, and band edges in the primitive cell, in our DFT code (190 atoms): 28 s on one H200.", "r²SCAN in our DFT code: both charges' relaxations, the points of both curves, and the searches for lower electronic states (191 atoms): 616 s on 32 vCPUs (Intel Xeon 6975P-C).", "r²SCAN relaxation of the perfect supercell, and band edges in the primitive cell, in our DFT code (190 atoms): 12 s on 32 vCPUs (AMD EPYC)."]}